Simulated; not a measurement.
{"formula": "CoMnRuO6", "space_group": "P4_2nm", "property": "magnetocrystalline anisotropy and orbital moments", "method": {"name": "r²SCAN with spin–orbit coupling, by second variation with a local stand-in for r²SCAN's exchange–correlation kernel in the spins' response", "program": "dft", "known_error": "On 20 ferromagnetic metals in our tests, given their measured structures and orders, it had the measured easy direction for 15 and the anisotropy constant within a factor of two for 10, but another order can reverse its sign."}, "notes": ["The finest k-mesh has 1,728 points, with 101 empty bands and a smearing of 0.1 eV.", "An element's sites are numbered as they come in the structure.", "The remaining notes are on the crystal's structure and ground state.", "r²SCAN+U can choose the wrong magnetic order, or give one to a crystal that really has none."], "caution": "The crystal's structure or ground state is in some doubt; see the notes after the results.", "structure": {"cell": {"a": 4.399, "c": 8.8}, "sites": [["Co", "2a", 0, 0, 0], ["Mn", "2a", 0, 0, 0.3343], ["Ru", "2a", 0, 0, 0.6661], ["O", "4c", 0.1942, 0.1942, 0.1665], ["O", "4c", 0.1961, 0.1961, 0.8364], ["O", "4c", 0.1977, 0.1977, 0.496]], "relaxed_in": "r²SCAN+U (U = 2.3 eV on Co and 1.7 eV on Mn)", "starting_structure": "a calculated one from the Alexandria database"}, "values": {"anisotropy_constant_MJ_per_m3": null}, "ground_state": {"method": "r²SCAN+U", "program": "dft", "energy_above_hull_meV_per_atom": 25, "magnetic_order": "ferrimagnetic"}, "notes_on_the_results": {"notes": ["None of the figures below is given as a value, since it is an oxide or a halide that comes out as a metal, which is often false and then spoils the anisotropy.", "Spin–orbit coupling is added to the collinear state by second variation. In r²SCAN the spin moments within atomic spheres are Co 0.10, Mn 2.40, Ru −0.56, O3 −0.03 μB. This calculation leaves out the U, so its moments and gap differ from the ground state's. The net spin moment gives μ₀M = 0.27 T. The magnetic atoms are taken to be those of Mn and Ru.", "The spins come out lying in the plane at right angles to c. Along c they cost 0.97 meV per magnetic atom more, so K = −3.66 MJ/m³, to within about 0.20 from the k-points and their smearing.", "Orbital moments within atomic spheres, in second variation, with the spins along c and then along a, and positive where parallel to the atom's spin: Co 0.005 and 0.006; Mn −0.013 and −0.017; Ru −0.006 and −0.011 μB.", "In the calculated order, spins are opposed in all of the Mn–Ru pairs at 2.92 Å and in all at 3.44 Å. The real crystal's pattern can be another.", "The remaining notes are on the crystal's structure and ground state.", "The crystal comes out as a metal with its U, which suits insulators: a U favours moments, and an order of charges or orbitals that would open a gap can be missed.", "The ground state leaves out spin–orbit coupling, which is strong on Ru, and can change or remove the moments, and with them the order and any gap."]}, "run_times": {"this_property": ["r²SCAN single point with force-theorem magnetic anisotropy, 2 runs (18 atoms, 216 k-points, spin-polarised): 60 s and 3.0 min (1,728-point k-mesh for the non-self-consistent bands) on 16 vCPUs.", "pymatgen, Ewald sums of magnetic dipoles: 1 s on 4 vCPUs (Intel Xeon).", "Together these used 64 vCPU-minutes."]}}